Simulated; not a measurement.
{"formula": "Sr4SeS3", "space_group": "C2/m", "property": "electric field gradients and quadrupole couplings", "method": {"name": "r²SCAN+rVV10", "program": "dft", "known_error": "In our tests on 74 crystals, 83 quadrupole couplings of various elements lay typically 10% from the measured ones, and within 25% four times in five, though small ones can be far off."}, "notes": ["The gradients are for atoms at rest. Vzz is the tensor's principal value of largest size. A coupling is the size of eQVzz/h, for the isotope's tabulated quadrupole moment Q (Stone, IAEA, INDC(NDS)-0833, 2021). A site's number counts its element's sites in the structure's order.", "The remaining notes are on the crystal's structure and ground state.", "The gap in r²SCAN+rVV10 is typically 20 to 30% too narrow, by our tests."], "values": {"sites": {"Sr1": {"Vzz_1e21_V_per_m2": -0.46, "asymmetry": 0.49, "isotope": "87Sr", "quadrupole_coupling_size_MHz": 3.39, "highest_NQR_line_MHz": 0.554}, "Sr2": {"Vzz_1e21_V_per_m2": 0.51, "asymmetry": 0.31, "isotope": "87Sr", "quadrupole_coupling_size_MHz": 3.77, "highest_NQR_line_MHz": 0.624}, "Se": {"Vzz_1e21_V_per_m2": 0.89, "asymmetry": 0.72}, "S1": {"Vzz_1e21_V_per_m2": -0.43, "asymmetry": 0.75, "Vzz_axis": "at 57° to its shortest bond (to Sr)", "isotope": "33S", "quadrupole_coupling_size_MHz": 0.715, "highest_NQR_line_MHz": 0.389}, "S2": {"Vzz_1e21_V_per_m2": -0.27, "asymmetry": 0.1, "Vzz_axis": "at 54° to its shortest bond (to Sr)", "isotope": "33S", "quadrupole_coupling_size_MHz": 0.449, "highest_NQR_line_MHz": 0.225}}}, "structure": {"cell": {"a": 14.241, "b": 4.293, "c": 7.44, "beta": 100.04}, "sites": [["Sr", "4i", 0.1255, 0, 0.3804], ["Sr", "4i", 0.3714, 0, 0.129], ["Se", "2a", 0, 0, 0], ["S", "2d", 0, 0.5, 0.5], ["S", "4i", 0.2514, 0, 0.7491]], "relaxed_in": "r²SCAN+rVV10", "starting_structure": "a calculated one from the Materials Project"}, "ground_state": {"method": "r²SCAN+rVV10", "program": "dft", "energy_above_hull_meV_per_atom": 5, "magnetic_order": "none"}, "notes_on_the_results": {"notes": ["By Löwdin's projections, S1's p orbital along the axis of Vzz holds 1.62 electrons, and the two across it 1.61 each on average; S2's p orbital along the axis of Vzz holds 1.62 electrons, and the two across it 1.61 each on average. These counts move charge from anions to cations, so they compare only between sites with like neighbours, and to about 0.03 electron. In our tests an imbalance of under 0.2 electron followed the gradient poorly."]}, "run_times": {"this_property": ["r²SCAN+rVV10 single point with electric field gradients (8 atoms, 200 k-points): 19 s on 4 vCPUs (AMD EPYC).", "r²SCAN+rVV10 single point (8 atoms, 200 k-points): 26 s on 4 vCPUs (AMD EPYC).", "Together these used 3.0 vCPU-minutes."]}}